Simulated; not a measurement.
{"formula": "Y3CrO6", "space_group": "R-3", "property": "Bader charges", "method": {"name": "r²SCAN+U (U = 1 eV on Cr), with Bader's analysis of the density", "program": "our DFT code", "known_error": "In our tests on over 100 crystals, our DFT code's and VASP's mean charges of an element differed by 0.01 e in the median, and by about 0.3 e at most, in perchlorates, where our DFT code's match a calculation with all the electrons."}, "notes": ["A Bader charge is not an oxidation state: in a salt it's usually smaller, and in an alloy it also counts how the atoms share the space.", "Our own script averages the atoms' charges, and gives any maximum of the density on a bond between two like atoms of a non-metal or metalloid to those atoms.", "The remaining notes are on the crystal's structure and ground state.", "In our tests on oxides, the gap in r²SCAN with a U missed measured ones by 0.5 eV on average, and was about as often too wide as too narrow.", "r²SCAN+U can choose the wrong magnetic order, or give one to a crystal that really has none."], "caution": "The crystal's structure or ground state is in some doubt; see the notes after the results.", "values": {"mean_charges_e": {"Y": 2.21, "Cr": 1.86, "O": -1.41}, "mean_basin_volumes_Å3": {"Y": 12.7, "Cr": 8.0, "O": 14.7}}, "structure": {"cell": {"a": 9.345, "c": 10.662}, "sites": [["Y", "18f", 0.0426, 0.2676, 0.2017], ["Cr", "3a", 0, 0, 0], ["Cr", "3b", 0, 0, 0.5], ["O", "18f", 0.0279, 0.1841, 0.8868], ["O", "18f", 0.0284, 0.2021, 0.4031]], "relaxed_in": "r²SCAN+U (U = 1 eV on Cr)", "starting_structure": "a calculated one from the Alexandria database"}, "ground_state": {"method": "r²SCAN+U", "program": "our DFT code", "energy_above_hull_meV_per_atom": 30, "magnetic_order": "ferromagnetic", "kind_of_order_is_decided_in_this_method": false}, "notes_on_the_results": {"notes": ["The remaining notes are on the crystal's structure and ground state.", "The magnetic order is undecided, since the lowest states are too close to rank with confidence."]}, "run_times": {"this_property": ["Our DFT code, r²SCAN+U single point with Bader charges (20 atoms, 160 k-points, spin-polarised): 25 s on 16 vCPUs (AMD EPYC)."]}}